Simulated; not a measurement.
{"formula": "AgCuCd2F8", "space_group": "P-1", "property": "effective masses", "method": {"name": "r²SCAN without spin–orbit coupling or phonons, as the bare bands' conductivity masses, averaged over each edge's carriers at 300 K", "program": "The DFT code and BoltzTraP2 26.3.1"}, "notes": ["A carrier's mass is the harmonic mean over directions.", "The distance to the next band is the least at one k-point, among the states within 0.1 eV of the edge.", "A density-of-states mass is that of one band with both spins which would hold as many carriers.", "The moments are held in their order, which a real crystal may have lost at 300 K. Another order, even of nearly the same energy, can halve or double a heavy mass.", "Values are capped at 50 mₑ. A heavier mass is only rough, and the interpolation's noise can make it far too light.", "Coordinates of k are in the reciprocal axes of the conventional cell.", "The remaining notes are on the crystal's structure and ground state.", "r²SCAN can choose the wrong magnetic order, or give one to a crystal that really has none."], "caution": "Some of these results are doubtful; see the notes after them.", "values": {"electron_mass_mₑ": 26, "electron_masses_by_direction_mₑ": {"at 18° from [1−10]": 13, "at 8° from [110]": 34, "at 5° from c": "over 50"}, "electron_density_of_states_mass_mₑ": 13, "effective_density_of_conduction_states_at_300_K_per_cm3": 1.2e+21, "conduction_bottom_at": "zone-boundary point k = (0.5, 0.5, 0.5)", "distance_to_the_next_conduction_band_of_its_spin_eV": 1.87, "distance_to_the_conduction_bottom_of_the_other_spin_eV": 1.09, "hole_mass_mₑ": 20, "hole_masses_by_direction_mₑ": {"at 3° from a": 11, "at 7° from c": 21, "at 6° from the normal to the ac plane": "over 50"}, "hole_density_of_states_mass_mₑ": 11, "effective_density_of_valence_states_at_300_K_per_cm3": 8.7e+20, "valence_top_at": "Γ", "distance_to_the_next_valence_band_of_its_spin_eV": 0.15, "distance_to_the_valence_top_of_the_other_spin_eV": 0.26}, "structure": {"cell": {"a": 3.854, "b": 5.303, "c": 7.715, "alpha": 82.69, "beta": 88.85, "gamma": 82.52}, "sites": [["Ag", "1a", 0, 0, 0], ["Cu", "1b", 0, 0, 0.5], ["Cd", "2i", 0.4961, 0.4883, 0.2564], ["F", "2i", 0.053, 0.2728, 0.7765], ["F", "2i", 0.0587, 0.2202, 0.292], ["F", "2i", 0.4117, 0.7614, 0.4723], ["F", "2i", 0.4526, 0.7466, 0.9726]], "relaxed_in": "r²SCAN", "starting_structure": "a calculated one from the Alexandria database"}, "ground_state": {"method": "r²SCAN", "program": "dft", "energy_above_hull_meV_per_atom": 32, "magnetic_order": "ferrimagnetic"}, "notes_on_the_results": {"notes": ["Electrons, whose edge lies at the zone-boundary point k = (0.5, 0.5, 0.5): 12.6 mₑ at 18° from [1−10], 33.8 at 8° from [110] and 170 at 5° from c, with a harmonic mean of 26.1. Their density-of-states mass, that of one band with both spins which would hold as many carriers as all their valleys do, is 13.4 mₑ. At the edge's own wavevector, the next band of its spin lies 5.69 eV higher. Among the states within 0.1 eV of the edge, that vertical distance falls to about 1.87 eV. The other spin's edge lies about 1.09 eV higher.", "Holes, whose edge lies at Γ: 11.2 mₑ at 3° from a, 21.3 at 7° from c and 73 at 6° from the normal to the ac plane, with a harmonic mean of 20.0. Their density-of-states mass, that of one band with both spins which would hold as many carriers as all their valleys do, is 10.6 mₑ. At the edge's own wavevector, the next band of its spin lies 0.27 eV lower. Among the states within 0.1 eV of the edge, that vertical distance falls to about 0.15 eV. The other spin's edge lies about 0.26 eV lower.", "HSE06 puts the valence top at zone-boundary point k = (0, 0.5, 0), so the holes' masses may differ from these.", "The gap of these bands, 1.09 eV, is well under HSE06's, 3.04, but HSE06 can overstate the gaps of such compounds, so either may be the nearer.", "The remaining notes are on the crystal's structure and ground state.", "Without a U, the gap in r²SCAN of a compound with moments on an open d shell can be several times too narrow."], "on_the_method": {"known_error": "We have no test on magnets or on bands as narrow as its electrons' and holes', whose masses depend strongly on the functional, and whose real carriers often hop as small polarons."}}, "run_times": {"this_property": ["r²SCAN single point with band energies, 5 runs (12 atoms, 280 k-points, spin-polarised): from 16 s (bands at 2 k-points) to 79 s (bands at 320 k-points) on 16 vCPUs (Intel Xeon), summing to 3.8 min.", "BoltzTraP2, band interpolation and Boltzmann transport (12 atoms, 7 bands, 231 irreducible k-points): 5 s on 4 vCPUs (AMD EPYC).", "Together these used 61 vCPU-minutes."]}}